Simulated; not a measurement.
{"formula": "AuGaTe2", "space_group": "P1", "property": "Bader charges", "method": {"name": "r²SCAN+rVV10, with Bader's analysis of the density", "program": "our DFT code", "known_error": "In our tests on over 100 crystals, our DFT code's and VASP's mean charges of an element differed by 0.01 e in the median, and by about 0.3 e at most, in perchlorates, where our DFT code's match a calculation with all the electrons."}, "notes": ["Sites are numbered by element in the order of the structure's list, and are given only where an element's atoms differ by 0.05 e or more.", "A Bader charge is not an oxidation state: in a salt it's usually smaller, and in an alloy it also counts how the atoms share the space.", "Our own script averages the atoms' charges, and gives any maximum of the density on a bond between two like atoms of a non-metal or metalloid to those atoms.", "The values leave out spin–orbit coupling.", "The remaining notes are on the crystal's structure and ground state.", "Without spin–orbit coupling, a narrow gap in r²SCAN+rVV10 of a compound of Sb, Te, Hg or Tl can be too wide as well as too narrow."], "caution": "The crystal's structure or ground state is in some doubt; see the notes after the results.", "structure": {"cell": {"a": 4.31, "b": 4.782, "c": 5.886, "alpha": 90.92, "beta": 91.19, "gamma": 85.56}, "sites": [["Au", "1a", 0, 0, 0], ["Ga", "1a", 0.3808, 0.5982, 0.1069], ["Te", "1a", 0.4563, 0.2251, 0.7877], ["Te", "1a", 0.8656, 0.6863, 0.3591]], "relaxed_in": "r²SCAN+rVV10", "starting_structure": "a calculated one from the Alexandria database"}, "values": {"mean_charges_e": {"Au": -0.34, "Ga": 0.73, "Te": -0.19}, "charges_of_unlike_sites_e": {"Te1": -0.13, "Te2": -0.26}, "mean_basin_volumes_Å3": {"Au": 27.4, "Ga": 17.1, "Te": 38.2}}, "ground_state": {"method": "r²SCAN+rVV10", "program": "our DFT code", "energy_above_hull_meV_per_atom": 86, "magnetic_order": "none"}, "notes_on_the_results": {"notes": ["The remaining notes are on the crystal's structure and ground state.", "Another structure of this formula, one built by analogy with a form of AuAlTe₂, in space group Ibam, lies 83 meV per atom below the crystal."]}, "run_times": {"this_property": ["Our DFT code, r²SCAN+rVV10 single point with Bader charges (4 atoms, 320 k-points): 60 s on 4 vCPUs (Intel Xeon)."]}}